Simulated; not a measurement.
{"formula": "K2BaBiH", "space_group": "P4/mmm", "property": "relaxed structure and formation energy", "method": {"name": "r²SCAN+rVV10", "program": "our DFT code"}, "notes": ["A learned potential took the relaxation's first steps, and DFT finished it. No distortion of lower symmetry was looked for, except any that an order of spins or orbitals brings, so the crystal may be unstable against one.", "The values with spin–orbit coupling rest on a further run, with no atom moved. All the others leave it out. In our tests on six compounds, our DFT code and VASP differed by 0.01 eV per atom on average in the coupling's effect on the formation energy.", "The hull is built from a list of measured and predicted phases of these elements, in the same method. Most of those were relaxed by a learned potential and then loosely by DFT, which in a few left the potential's cell as it was.", "Without spin–orbit coupling, which lowers free atoms of Tl, Pb, Bi and Po, the cohesive energy is too high.", "The formation energy leaves out zero-point energy, which matters with so much hydrogen.", "The formation energy is relative to bcc K, bcc Ba, rhombohedral Bi and H₂ molecules.", "Our list of phases has no other structure of this formula, so none was compared.", "Its two gaps alone don't show whether spin–orbit coupling has inverted the bands.", "Without spin–orbit coupling, the gap in r²SCAN+rVV10 of a compound of Pb, Bi or Po can be far wider than the real one, as it is in PbTe and Bi₂Te₃.", "With spin–orbit coupling a gap in r²SCAN+rVV10 is usually too narrow, unless the bands are inverted, so it needn't be nearer the real one than the gap without."], "structure": {"cell": {"a": 5.263, "c": 5.725}, "sites": [["K", "2e", 0, 0.5, 0.5], ["Ba", "1a", 0, 0, 0], ["Bi", "1c", 0.5, 0.5, 0], ["H", "1b", 0, 0, 0.5]], "relaxed_in": "r²SCAN+rVV10", "before_relaxation": {"source": "a calculated one from the Alexandria database", "space_group": "P4/mmm", "cell": {"a": 5.331, "c": 5.839}, "sites": [["K", "2e", 0, 0.5, 0.5], ["Ba", "1a", 0, 0, 0], ["Bi", "1c", 0.5, 0.5, 0], ["H", "1b", 0, 0, 0.5]]}}, "values": {"formation_energy_eV_per_atom": -0.684, "energy_above_hull_meV_per_atom": 4, "cohesive_energy_eV_per_atom": 2.48, "band_gap_eV": 0.76, "gap_is_direct": false, "least_direct_gap_eV": 0.94, "density_g_per_cm3": 4.46, "volume_Å3_per_atom": 31.71, "magnetic_order": "none", "formation_energy_with_spin_orbit_eV_per_atom": -0.672, "band_gap_with_spin_orbit_eV": 0.22, "least_direct_gap_with_spin_orbit_eV": 0.42, "dimensions_of_bonding": 3, "is_polar": false, "nearest_neighbours_Å": {"K–H": 2.63, "Ba–H": 2.86, "Ba–Bi": 3.72}, "neighbours": {"K": "2 H at 2.63 Å (180° apart), 4 K at 3.72 Å, 4 Ba at 3.89 Å and 4 Bi at 3.89 Å", "Ba": "2 H at 2.86 Å (180° apart) and 4 Bi at 3.72 Å", "Bi": "4 Ba at 3.72 Å and 8 K at 3.89 Å [cuboctahedron]", "H": "4 K at 2.63 Å and 2 Ba at 2.86 Å [HK₄Ba₂ octahedron]"}, "lowest_mixture_of_other_formulas": [{"formula": "KBaBi", "space_group": "P6_3/mmc", "share_of_atoms": 0.6, "formation_energy_eV_per_atom": -0.941, "structure_is_from": "OQMD"}, {"formula": "KH", "space_group": "Fm-3m", "share_of_atoms": 0.4, "formation_energy_eV_per_atom": -0.309, "structure_is_from": "the Materials Project"}], "energy_above_that_mixture_meV_per_atom": 4}, "notes_on_the_results": {"notes": ["No moments survive from a start with parallel spins.", "The band gap is indirect, from Γ to A. The least direct gap lies at Γ."], "on_the_method": {"known_error": "On compounds with a large volume per atom in our tests, it missed measured formation enthalpies by 0.06 eV per atom and volumes by 1.7% on average. Its competing phases and elements may have used any of our builds. Put on one zero, their energies agreed within 0.13 meV per atom in nine of ten, but about one magnetic run in fifty ended in another state."}}, "run_times": {"relaxation_and_ground_state": ["The learned potential PET-MAD, first guess at the structure, which DFT may not use (5 atoms): 12 s on 4 vCPUs (AMD EPYC).", "Our DFT code, r²SCAN+rVV10 single point, 3 runs (5 atoms): from 5 s (5×5×5 k-mesh) to 11 s (250 k-points) on 4 vCPUs, summing to 26 s.", "Our DFT code, r²SCAN+rVV10 relaxation (5 atoms, 108 k-points, 5 steps): 8 s on 4 vCPUs (AMD EPYC).", "Our DFT code, r²SCAN+rVV10 single point with band energies, 2 runs (5 atoms, 150 k-points): 5 s (bands at 6 k-points) and 9 s (bands at 98 k-points) on 4 vCPUs.", "Our DFT code, r²SCAN+rVV10+SOC single point with band energies (5 atoms, 5×5×5 k-mesh, bands at 10 k-points): 14 s on 4 vCPUs (Intel Xeon).", "Our DFT code, r²SCAN+rVV10+SOC single point with band energies (5 atoms, 5×5×5 k-mesh, with a search for the band edges over many further k-points): 8 s on 16 vCPUs (Intel Xeon).", "Together these used 7.1 vCPU-minutes."]}}